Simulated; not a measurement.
{"formula": "Mg2Pt9Sn", "space_group": "P4/mmm", "property": "Bader charges", "method": {"name": "r²SCAN, with Bader's analysis of the density", "program": "our DFT code", "known_error": "In our tests on over 100 crystals, our DFT code's and VASP's mean charges of an element differed by 0.01 e in the median, and by about 0.3 e at most, in perchlorates, where our DFT code's match a calculation with all the electrons."}, "notes": ["Sites are numbered by element in the order of the structure's list, and are given only where an element's atoms differ by 0.05 e or more.", "A Bader charge is not an oxidation state: in a salt it's usually smaller, and in an alloy it also counts how the atoms share the space.", "Our own script averages the atoms' charges, and gives any maximum of the density on a bond between two like atoms of a non-metal or metalloid to those atoms.", "Electrons between the atoms, as in an electride, count as an atom's unless the density has a maximum there.", "The values leave out spin–orbit coupling."], "structure": {"cell": {"a": 3.954, "c": 11.921}, "sites": [["Mg", "2g", 0, 0, 0.3372], ["Pt", "1c", 0.5, 0.5, 0], ["Pt", "2e", 0, 0.5, 0.5], ["Pt", "2h", 0.5, 0.5, 0.3366], ["Pt", "4i", 0, 0.5, 0.1732], ["Sn", "1a", 0, 0, 0]], "relaxed_in": "r²SCAN", "starting_structure": "a calculated one from the Alexandria database"}, "values": {"mean_charges_e": {"Mg": 1.66, "Pt": -0.51, "Sn": 1.23}, "charges_of_unlike_sites_e": {"Pt1": -0.48, "Pt2": -0.56, "Pt3": -0.51, "Pt4": -0.48}, "mean_basin_volumes_Å3": {"Mg": 4.9, "Pt": 18.1, "Sn": 13.4}}, "ground_state": {"method": "r²SCAN", "program": "our DFT code", "energy_above_hull_meV_per_atom": 3, "magnetic_order": "none"}, "run_times": {"this_property": ["Our DFT code, r²SCAN single point with Bader charges (12 atoms, 486 k-points): 33 s on 4 vCPUs (AMD EPYC)."]}}